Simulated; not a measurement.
{"formula": "TlLaGeSe4", "space_group": "Pbca", "property": "relaxed structure and formation energy", "method": {"name": "r²SCAN+rVV10", "program": "our DFT code"}, "notes": ["A learned potential took the relaxation's first steps, and DFT finished it. No distortion of lower symmetry was looked for, except any that an order of spins or orbitals brings, so the crystal may be unstable against one.", "The values with spin–orbit coupling rest on a further run, with no atom moved. All the others leave it out. In our tests on six compounds, our DFT code and VASP differed by 0.01 eV per atom on average in the coupling's effect on the formation energy.", "The hull is built from a list of measured and predicted phases of these elements, in the same method. Most of those were relaxed by a learned potential and then loosely by DFT, which in a few left the potential's cell as it was.", "Without spin–orbit coupling, which lowers free atoms of Tl, Pb, Bi and Po, the cohesive energy is too high.", "A label such as Se1 counts that element's sites, in the structure's order.", "The gap in r²SCAN+rVV10 is typically 20 to 30% too narrow, by our tests.", "With spin–orbit coupling a gap in r²SCAN+rVV10 is usually too narrow, so it needn't be nearer the real one than the gap without."], "caution": "Some of these results are doubtful; see the notes after them.", "structure": {"cell": {"a": 7.132, "b": 19.116, "c": 11.54}, "sites": [["Tl", "8c", 0.1695, 0.1969, 0.2476], ["La", "8c", 0.2277, 0.0664, 0.8935], ["Ge", "8c", 0.2158, 0.1134, 0.5564], ["Se", "8c", 0.0331, 0.685, 0.0015], ["Se", "8c", 0.0726, 0.5844, 0.4069], ["Se", "8c", 0.0932, 0.6605, 0.7031], ["Se", "8c", 0.1232, 0.0047, 0.6411]], "relaxed_in": "r²SCAN+rVV10", "before_relaxation": {"source": "a measured one from the Crystallography Open Database", "space_group": "Pbca", "cell": {"a": 7.132, "b": 19.172, "c": 11.495}, "sites": [["Tl", "8c", 0.1701, 0.1982, 0.2449], ["La", "8c", 0.2277, 0.0659, 0.894], ["Ge", "8c", 0.216, 0.1132, 0.5556], ["Se", "8c", 0.0326, 0.6845, 0.002], ["Se", "8c", 0.0722, 0.5842, 0.406], ["Se", "8c", 0.0923, 0.6598, 0.7029], ["Se", "8c", 0.1239, 0.0048, 0.6404]]}}, "values": {"formation_energy_eV_per_atom": -1.133, "energy_above_hull_meV_per_atom": 0, "cohesive_energy_eV_per_atom": 4.2, "band_gap_eV": 1.61, "gap_is_direct": false, "least_direct_gap_eV": 1.76, "density_g_per_cm3": 6.18, "volume_Å3_per_atom": 28.09, "magnetic_order": "none", "formation_energy_with_spin_orbit_eV_per_atom": -1.111, "band_gap_with_spin_orbit_eV": 1.48, "least_direct_gap_with_spin_orbit_eV": 1.62, "dimensions_of_bonding": 3, "is_polar": false, "nearest_neighbours_Å": {"Ge–Se": 2.34, "La–Se": 3.08, "Tl–Se": 3.24}, "neighbours": {"Tl": "6 Se at 3.24 to 3.55 Å and 2 Tl at 3.57 Å [1 more Se at 3.93 Å]", "La": "8 Se at 3.08 to 3.34 Å", "Ge": "4 Se at 2.34 to 2.39 Å [GeSe₄ tetrahedron, angles 101 to 115°]", "Se1": "1 Ge at 2.34 Å, 1 La at 3.10 Å and 2 Tl at 3.24 and 3.55 Å", "Se2 and Se3": "1 Ge at 2.35 to 2.36 Å, 2 La at 3.09 to 3.16 Å and 2 Tl at 3.25 to 3.37 Å", "Se4": "1 Ge at 2.39 Å and 3 La (1 at 3.08, 1 at 3.23 and 1 at 3.34 Å)"}, "shortest_distances_of_other_pairs_Å": {"La–Ge": 3.64, "Tl–Ge": 3.92}, "lowest_mixture_of_other_formulas": [{"formula": "La6Ge3Se14", "space_group": "P3", "share_of_atoms": 0.387, "formation_energy_eV_per_atom": -1.666, "structure_is_by_analogy": true}, {"formula": "Tl2GeSe3", "space_group": "P-1", "share_of_atoms": 0.302, "formation_energy_eV_per_atom": -0.432, "structure_is_from": "the Materials Project"}, {"formula": "Tl2Ge2Se5", "space_group": "C2/c", "share_of_atoms": 0.189, "formation_energy_eV_per_atom": -0.403, "structure_is_from": "the Materials Project"}, {"formula": "La10Se19", "space_group": "P4_2/n", "share_of_atoms": 0.122, "formation_energy_eV_per_atom": -2.102, "structure_is_from": "the Materials Project"}], "energy_above_that_mixture_meV_per_atom": -26}, "measured": ["Measured at 175 K: a = 7.132 Å, b = 19.172 Å and c = 11.495 Å (McGuire et al., Chemistry of Materials, 2005; COD 4000514). The relaxed volume is 0.1% larger. In the measured cell, the relaxed fractional coordinates put every atom within 0.04 Å of its measured place.", "Measured: volume 28.07 Å³/atom (175 K, diffraction)."], "notes_on_the_results": {"notes": ["Through its 6 Se, Tl shares faces with 2 Tl, edges with 2 La and 1 Ge, and corners with 6 La and 4 Ge. Through its 8 Se, La shares edges with 2 Tl, 4 La and 4 Ge, and corners with 6 Tl and 2 La. Through its 4 Se, Ge shares edges with 1 Tl and 4 La, and corners with 4 Tl.", "The formation energy is relative to hcp Tl, double hcp La, diamond Ge and trigonal Se.", "No other structure of this formula was found to lie lower.", "The relaxed crystal is itself among the listed phases, one from the Materials Project, and the Materials Project or the COD lists a sample in its space group.", "No moments survive from a start with parallel spins.", "The band gap is indirect, from a point near k = (0, 0, 0.39) to a point near k = (0.2, 0, 0). At their nearest, the two edges' k-points lie 0.28 Å⁻¹ apart. The least direct gap lies at a point near k = (0.15, 0, 0). Here k is in the reciprocal axes of the conventional cell.", "Its band edges weren't searched for again with spin–orbit coupling, so its gap with that may be too wide."], "on_the_method": {"known_error": "On compounds with a large volume per atom in our tests, it missed measured formation enthalpies by 0.06 eV per atom and volumes by 1.7% on average. Its competing phases and elements may have used any of our builds. Put on one zero, their energies agreed within 0.13 meV per atom in nine of ten, but about one magnetic run in fifty ended in another state."}}, "run_times": {"relaxation_and_ground_state": ["The learned potential PET-MAD, first guess at the structure, which DFT may not use (56 atoms): 16 s on 4 vCPUs (AMD EPYC).", "Our DFT code, r²SCAN+rVV10 single point, 2 runs (56 atoms, 6 k-points): 17 s and 38 s (spin-polarised) on 16 vCPUs (Intel Xeon).", "Our DFT code, r²SCAN+rVV10 relaxation, 2 runs (56 atoms): 53 s (30 k-points, 2 steps) and 87 s (6 k-points, 7 steps) on 16 vCPUs (Intel Xeon).", "Our DFT code, r²SCAN+rVV10 single point with band energies, 4 runs (56 atoms, 6 k-points): from 66 s (bands at 23 k-points) to 3.2 min (bands at 29 k-points) on 16 vCPUs (Intel Xeon), summing to 7.9 min.", "Our DFT code, r²SCAN+rVV10+SOC single point with band energies (56 atoms, 6 k-points, bands at 14 k-points): 4.2 min on 16 vCPUs (Intel Xeon).", "Together these used 4.1 vCPU-hours."]}}